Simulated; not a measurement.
{"formula": "Ta2NbGa", "space_group": "P4/mmm", "property": "optical response and colour of a metal", "method": {"name": "r²SCAN", "program": "dft", "known_error": "In our tests on 21 metals, its reflectance near 633 nm missed the measured one by 4 percentage points in the median, but by 19 to 28 in copper, TiN and AuAl₂, and in an earlier test by 38 in VN."}, "notes": ["The spectrum is that of independent particles, without local fields or spin–orbit coupling. The free electrons' damping isn't calculated, but taken as 0.1 eV. The transitions between bands are smeared by 0.1 eV, and their lifetimes, which would smooth peaks and dips, are left out.", "A reflectance is a flat surface's at normal incidence, and the colour is that of its mirror reflection in daylight. They and ε are means over polarisations. The film is free-standing and has that mean ε, and the sunlight is AM1.5G. The sphere is far smaller than the wavelength, and a value for a range is a mean over photon energy.", "The lowest plasmon is taken as the first energy at which ε₁ rises through zero with an ε₂ under 2, or under 5 if that zero is sharp. The strongest peak of energy loss can lie far higher. Over 8 eV ε₁ often grazes zero, so the plasmon can be many eV wide, and another zero could have counted. Its energy hasn't been tested against measurement."], "values": {"unscreened_plasma_energy_of_free_electrons_eV": 4.16, "least_unscreened_plasma_energy_over_polarisations_eV": 3.86, "polarisation_of_plasmon_and_onset": "along c", "lowest_plasmon_eV": 20.3, "interband_onset_eV": null, "reflectance_percent": {"450 nm": 58, "550 nm": 57, "633 nm": 56, "650 nm": 57}, "permittivity_at_633_nm": {"ε1": 4.0, "ε2": 26}, "interband_ε2": {"0.5 eV": 51, "0.75 eV": 39, "1 eV": 36, "1.25 eV": 36, "1.5 eV": 36, "2 eV": 25, "3 eV": 19, "5 eV": 12}, "colour_CIELAB": {"L*": 80, "a*": 0, "b*": -1, "C*": 1}, "sunlight_absorbed_by_an_opaque_piece_percent": 41, "daylight_through_a_10_nm_film_percent": 16, "width_of_hyperbolic_range_eV": 0.0, "absorption_of_a_small_sphere_in_water_um2_per_um3": {"400 to 700 nm": 10, "700 to 1350 nm": 3.7}, "mean_interband_ε2_from_800_to_2500_nm": 39}, "structure": {"cell": {"a": 4.388, "c": 3.55}, "sites": [["Ta", "2e", 0, 0.5, 0.5], ["Nb", "1a", 0, 0, 0], ["Ga", "1c", 0.5, 0.5, 0]], "relaxed_in": "r²SCAN", "starting_structure": "a calculated one from the Alexandria database"}, "ground_state": {"method": "r²SCAN", "program": "dft", "energy_above_hull_meV_per_atom": 88, "magnetic_order": "none"}, "notes_on_the_results": {"notes": ["The free electrons' plasma energy is 4.16 eV (3.9 across c and 4.7 along c). The plasmon is given for light polarised along c, where the crystal conducts best. That polarisation's ε₁ first rises through zero at 0.92 eV, but with an ε₂ of 39 that is too damped to count as a plasmon. The lowest zero that is sharp, or has little loss, is the plasmon at 20.30 eV.", "For light polarised along c, the ε₂ of the transitions between bands is already over 1 at 0.3 eV, the lowest energy that is looked at, so no onset is given. A clear window, in which it stays under 1 just above the plasmon, is looked for only where the plasmon lies under 5 eV.", "At 633 nm, by axis, ε is 7.0 + 24i across c and −2.2 + 29i along c. Depending on the polarisation, it reflects 53% across c and 61% along c, a contrast of 8 points.", "The absorption of a small sphere of it in water has no strong, clear peak between 0.5 and 5 eV, but rises to 47 μm² per μm³ by 5 eV. The sphere's plasmon needs ε₁ near −3.5 and a small ε₂.", "From 1.69 eV to 2.67 eV, ε₁ is negative for one polarisation and positive for another, and that is the widest of several such stretches. But to count as hyperbolic it has to be larger in size than ε₂ in both, and no such range is 0.05 eV wide. Within that stretch it comes nearest at 1.84 eV, where ε is 4.2 + 27i across c and −2.7 + 32i along c."]}, "run_times": {"this_property": ["r²SCAN single point with independent-particle optics (4 atoms, 800 k-points, 200-point k-mesh for the optics, 63 bands, k·p interpolation between the k-points): 41 s on 4 vCPUs (Intel Xeon)."]}}